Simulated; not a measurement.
{"formula": "SrLaSbTe", "space_group": "R3m", "property": "point defect", "of": {"defect": "La on Sr's site"}, "method": {"name": "r²SCAN+rVV10 supercell at one k-point, searched from several starting structures in PBEsol, corrected for its size, and set against HSE06's band edges", "program": "VASP 6.6.1, with our DFT code for the band edges and the permittivity, and pydefect 0.10.1 for the correction"}, "notes": ["Charges from +1 to −1 were calculated, in a supercell of 48 atoms whose images lie 12.4 Å apart. There, at one mean-value k-point, away from Γ, VASP relaxed ten defect structures with PBEsol, and then, with r²SCAN+rVV10, the best at each charge that the defect held. A relaxation stops, often at its first step in the second functional, once it is predicted to gain under 4 meV more in the first or 8 meV in the second, and that gain is counted. One that runs out of steps may have up to 50 meV left. The size correction (after Kumagai and Oba) uses a static permittivity of 14.7 to 19.0 by axis.", "Only the nearest neighbours are listed, so longer bonds may be left out.", "The remaining notes are on the crystal's structure and ground state.", "Without spin–orbit coupling, a narrow gap in r²SCAN+rVV10 of a compound of Sb, Te, Hg or Tl can be too wide as well as too narrow.", "With spin–orbit coupling a gap in r²SCAN+rVV10 is usually too narrow, so it needn't be nearer the real one than the gap without."], "caution": "Some of these results are doubtful; see the notes after them.", "values": {"host_band_gap_eV": 0.91, "stable_charges": [1, 0], "transition_levels": [{"charges": "+1/0", "above_valence_band_eV": 0.9, "below_conduction_band_eV": 0.01, "kind": "shallow donor"}], "formation_energy_with_fermi_level_at_valence_band_top_eV": {"+1": -0.92, "0": -0.02}, "formation_energy_with_fermi_level_in_mid_gap_eV": -0.46, "growth_for_these_energies": {"favours_the_defect": "most", "chemical_potentials_from_elements_at_0_K_eV": {"La": -2.67, "Sr": -2.64}, "in_equilibrium_with": ["the phases into which the crystal would decompose, in its place", "solid LaSb from the Materials Project", "solid SrTe from the Materials Project", "solid La₆Sb₅Te from Alexandria"]}, "opposite_growth": {"chemical_potentials_from_elements_at_0_K_eV": {"La": -2.71, "Sr": -2.0}, "in_equilibrium_with": ["the phases into which the crystal would decompose, in its place", "solid LaSb from the Materials Project", "solid SrSb (structure by analogy)"], "adds_to_formation_energy_eV": 0.69}}, "structure": {"cell": {"a": 4.674, "c": 22.954}, "sites": [["Sr", "3a", 0, 0, 0], ["La", "3a", 0, 0, 0.4928], ["Sb", "3a", 0, 0, 0.7514], ["Te", "3a", 0, 0, 0.2448]], "relaxed_in": "r²SCAN+rVV10", "starting_structure": "a calculated one from the Alexandria database"}, "ground_state": {"method": "r²SCAN+rVV10", "program": "our DFT code", "energy_above_hull_meV_per_atom": 66, "magnetic_order": "none"}, "notes_on_the_results": {"notes": ["Aligned by the mean electrostatic potential, HSE06's valence-band top lies 0.13 eV below r²SCAN+rVV10's, and its conduction-band bottom 0.06 eV above r²SCAN+rVV10's, whose gap is 0.73 eV with the supercell's settings. These values leave out spin–orbit coupling, which narrows the ground state's gap by 0.20 eV. Unless it is said below, a deep level stays put while those edges move, so its depth changes by that edge's shift.", "The level (+1/0) is shallow: no deeper state of its electron was found by a search that began in PBEsol, and a hydrogen-like model with a calculated band mass of 0.32 free-electron masses binds it by roughly 0.014 eV.", "At a charge of +1, it has 3 Sb at 3.23 Å and 3 Te at 3.36 Å, where Sr had 3 Sb at 3.33 Å and 3 Te at 3.38 Å.", "These energies put the crystal 66 meV per atom above its competing phases of other formulas, so it is taken as level with them, which narrows the chemical potentials' range or fixes them.", "Where La has a partly filled d or f shell, its levels are less sure, since r²SCAN misplaces such a shell. Much of the conduction-band bottom lies on La, whose 4f levels r²SCAN+rVV10 misplaces, so the defect's levels are less sure than usual. At a charge of −1 the extra electrons spread widely from each of the search's usual starting structures that settled in PBEsol, whose conduction band lies too low. So four distorted starting structures were relaxed again at a k-point where that band lies 0.23 eV higher. None gave a settled structure with those electrons localised in the gap. A DX centre isn't ruled out.", "No growth is in equilibrium with so unstable a crystal. Its own atoms' chemical potentials are on average 0.07 eV higher than those that are used, and one element's may be many times that, which would shift the formation energies, but not the levels. When neutral it costs about nothing, so it mixes freely with the host."], "on_the_method": {"known_error": "This sort of defect wasn't checked systematically, but donors' levels deeper than 0.1 eV were 0.4 eV from measured ones on average, and anion vacancies' 0.6 eV; formation energies were 0.5 eV off for Schottky and Frenkel pairs, nearly all in halides, and a like calculation of neutral oxygen vacancies was 0.8 eV off."}}, "run_times": {"this_property": ["Our DFT code, r²SCAN single point, 2 runs (4 atoms): 5 s (64 k-points) and 9 s (256 k-points) on 4 vCPUs (AMD EPYC).", "Our DFT code, r²SCAN single point with band energies, 3 runs (4 atoms): from 6 s (108 k-points, bands at 4 k-points) to 13 s (196 k-points, bands at 98 k-points) on 4 vCPUs (AMD EPYC), summing to 27 s.", "Our DFT code, HSE06 single point (4 atoms, 108 k-points): 15 s on 16 vCPUs (AMD EPYC).", "Our DFT code, r²SCAN DFPT Γ-point phonons, permittivity and Born charges with their ground state (4 atoms, 196 k-points, further k-points of its own for the field's response): 38 s on 16 vCPUs (AMD EPYC).", "pydefect, finite-size charge corrections, 9 runs: 2 to 4 s each on 4 vCPUs, summing to 20 s.", "Its runs, timed or not, include those on the perfect crystal, and any on an element, but not those behind its hull of competing phases."]}}